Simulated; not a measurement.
{"formula": "Ca4Al2Si2O11", "space_group": "C2", "property": "point defect", "of": {"defect": "La on Ca's site", "site": ["Ca", "2b", 0, 0.5685, 0.5]}, "method": {"name": "r²SCAN supercell at one k-point, searched from several starting structures in PBEsol, corrected for its size, and set against HSE06's band edges", "program": "VASP 6.6.1, with our DFT code for the band edges and the permittivity, and pydefect 0.10.1 for the correction"}, "notes": ["This La has its usual valence at a charge of +1, so at −3 the last electrons may be trapped on the host's atoms beside it. Only the nearest neighbours are listed, so longer bonds may be left out.", "The remaining notes are on the crystal's structure and ground state.", "The gap in r²SCAN is typically 20 to 30% too narrow, by our tests."], "caution": "Some of these results are doubtful; see the notes after them.", "structure": {"cell": {"a": 9.146, "b": 5.206, "c": 9.125, "beta": 109.52}, "sites": [["Ca", "2a", 0, 0, 0], ["Ca", "2b", 0, 0.5685, 0.5], ["Ca", "4c", 0.2382, 0.5061, 0.2215], ["Al", "4c", 0.1277, 0.507, 0.8793], ["Si", "4c", 0.1095, 0.0157, 0.3389], ["O", "2a", 0, 0.5334, 0], ["O", "4c", 0.0163, 0.7931, 0.7535], ["O", "4c", 0.0203, 0.2893, 0.2812], ["O", "4c", 0.1662, 0.9541, 0.5193], ["O", "4c", 0.2249, 0.2251, 0.9906], ["O", "4c", 0.2483, 0.9957, 0.2622]], "relaxed_in": "r²SCAN", "starting_structure": "a calculated one from the Materials Cloud three-dimensional crystals database, as copied in the data set Massive Atomic Diversity"}, "values": {"stable_charges": null, "transition_levels": null, "formation_energy_with_fermi_level_at_valence_band_top_eV": null, "formation_energy_with_fermi_level_in_mid_gap_eV": null}, "ground_state": {"method": "r²SCAN", "program": "our DFT code", "energy_above_hull_meV_per_atom": 34, "magnetic_order": "none"}, "notes_on_the_results": {"notes": ["Charges from +1 to −3 were calculated, in a supercell of 76 atoms whose images lie 10.4 Å apart. There, at one mean-value k-point, away from Γ, VASP relaxed 22 defect structures with PBEsol, and then, with r²SCAN, the best at each charge that the defect held. A relaxation stops, often at its first step in the second functional, once it is predicted to gain under 4 meV more in the first or 8 meV in the second, and that gain is counted. One that runs out of steps may have up to 50 meV left. The size correction (after Kumagai and Oba) uses a static permittivity of 11.6 to 19.1 by axis. Of three sites it is on the one that is lowest at a charge of +1, by 0.22 and 0.37 eV in PBEsol. Its other charges were started only there, and on another site its levels may differ.", "The band edges are HSE06's, by our DFT code, 6.6 eV apart. Aligned by the mean electrostatic potential, HSE06's valence-band top lies 0.82 eV below r²SCAN's, and its conduction-band bottom 0.19 eV above r²SCAN's, whose gap is 5.56 eV with the supercell's settings. Unless it is said below, a deep level stays put while those edges move, so its depth changes by that edge's shift.", "The defect's levels aren't settled, since at a charge of −3 the whole cell rearranged. Started from the same rearrangement, the perfect supercell gains nothing that matters in PBEsol, so the rearrangement is the defect's own, and reaches too far for this cell.", "The study goes on without counting those runs of the defect, so none of the numbers below is settled. As the Fermi level rises through the gap, the defect's charge goes from +1 to 0, then −3. (+1/0) lies 4.52 eV above the valence-band top and 2.05 eV below the conduction-band bottom: its electron traps itself on a single La (one with 12 O neighbours). That comes from the closed shell's own orbital, counted from the band edge, which avoids the self-interaction that spreads such a carrier. This level moves with that edge, so HSE06's shift is no part of its depth. (0/−3) isn't settled: it comes out 5.75 eV above the valence-band top and 0.81 eV below the conduction-band bottom, but would move towards the trapped electron's level by as much as that one is too deep, divided by its change of charge. The crossing (+1/−3) doesn't depend on that, and lies 5.45 eV above the valence-band top. A missing state could only deepen the donor level.", "At a charge of +1, it has 10 O at 2.53 to 3.03 Å, where Ca had 10 O at 2.49 to 3.17 Å. At a charge of −3, it has 8 O at 2.42 to 2.78 Å, where Ca had 8 O at 2.49 to 2.61 Å (of which 1 O is now 4.35 Å away), and one O atom has moved 1.7 Å away from the defect's site. At a charge of 0 the defect has the trapped electron. 99% of its orbital is on one La. The La's 12 bonds to O, of 2.53 to 3.29 Å, change by between −0.13 and +0.22 Å.", "Formation energy, not settled: −0.35 eV with the Fermi level in mid-gap (−3.63 eV at the valence-band top and −1.56 eV at the conduction-band bottom), under the conditions of growth that favour the defect most, with chemical potentials, counted from the elements at 0 K, of −2.43 eV for La and −1.82 eV for Ca, in equilibrium with elemental Si, solid Ca₂SiO₄ from the Materials Project, solid Ca₂Al₂SiO₇ from the Materials Project, solid LaAlO₃ from the Materials Project and solid Ca₃Al₂Si₃O₁₂ from the Materials Project. Where the energy is below zero, the defect would form until it had moved the Fermi level. These energies put the crystal 34 meV per atom above its competing phases of other formulas, so it is taken as level with them, which narrows the chemical potentials' range or fixes them.", "At a charge of 0 the defect can capture a hole from the valence-band top, which frees 4.52 eV. Its luminescence isn't settled, since its levels aren't, so these numbers are only for information. The atoms then move, by 2.1 amu^½ Å in mass-weighted distance, and give 1.03 eV to phonons, so the emission peaks at 3.49 eV. Of that relaxation, 0.49 eV is the correction for the cell's size, mostly for the ions' polarisation beyond it. The motion and its forces are only those within the cell. By the forces that set off that motion, the phonons' mean energy is 65 meV, and so the Huang–Rhys factor is 16. That makes the band 0.61 eV wide at half its height in the cold, and 0.66 eV at 300 K. The two states' parabolas cross 2.9 eV up, which is the classical barrier to capture without light. Any error in HSE06's gap passes into these energies.", "At a charge of −1 and −3 at least one starting structure didn't settle, or rearranged the whole cell, and is left out. Where La has a partly filled d or f shell, its levels are less sure, since r²SCAN misplaces such a shell.", "These further numbers aren't settled. Another state at a charge of −3 isn't counted, since the whole cell rearranged. If it is counted, then by r²SCAN's own states, at +1, 0, −1, −2 and −3, without the trapped one, (−1/−3) lies 1.17 eV below the conduction-band bottom."], "on_the_method": {"known_error": "Twenty donors' levels were 0.15 eV from measured ones on average, but the seven deeper than 0.1 eV were 0.4 off and the worst 1.4; formation energies were 0.5 eV off for Schottky and Frenkel pairs, nearly all in halides, and a like calculation of neutral oxygen vacancies was 0.8 eV off."}}, "run_times": {"this_property": ["Our DFT code, r²SCAN single point (19 atoms, 64 k-points): 16 s on 4 vCPUs (AMD EPYC).", "Our DFT code, HSE06 single point with band energies (19 atoms, 24 k-points, bands at 1 k-point): 52 s on 16 vCPUs (AMD EPYC).", "Our DFT code, r²SCAN single point with band energies (19 atoms, 98 k-points, bands at 4 k-points): 20 s on 4 vCPUs (AMD EPYC).", "Our DFT code, r²SCAN DFPT Γ-point phonons, permittivity and Born charges with their ground state (19 atoms, 64 k-points, further k-points of its own for the field's response): 36 s on 16 vCPUs (AMD EPYC).", "pydefect, finite-size charge corrections, 31 runs: 2 to 5 s each on 4 vCPUs, summing to 95 s.", "Its runs, timed or not, include those on the perfect crystal, and any on an element, but not those behind its hull of competing phases."]}}